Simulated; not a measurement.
{"formula": "C15H9BrClF4IO3", "space_group": "P-1", "property": "Bader charges", "method": {"name": "r²SCAN+rVV10, with Bader's analysis of the density", "program": "our DFT code", "known_error": "In our tests on over 100 crystals, our DFT code's and VASP's mean charges of an element differed by 0.01 e in the median, and by about 0.3 e at most, in perchlorates, where our DFT code's match a calculation with all the electrons."}, "notes": ["Sites are numbered by element in the order of the structure's list, and are given only where an element's atoms differ by 0.05 e or more.", "A Bader charge is not an oxidation state: in a salt it's usually smaller, and in an alloy it also counts how the atoms share the space.", "Our own script averages the atoms' charges, and gives any maximum of the density on a bond between two like atoms of a non-metal or metalloid to those atoms.", "The values leave out spin–orbit coupling.", "The remaining notes are on the crystal's structure and ground state.", "In a crystal of molecules, the gap in r²SCAN+rVV10 was typically 35 to 45% narrower than by G₀W₀ in our tests."], "structure": {"cell": {"a": 7.949, "b": 8.244, "c": 13.404, "alpha": 71.66, "beta": 87.46, "gamma": 86.38}, "sites": [["C", "2i", 0.0093, 0.331, 0.3727], ["C", "2i", 0.0482, 0.0737, 0.8622], ["C", "2i", 0.0761, -0.0013, 0.3682], ["C", "2i", 0.0892, 0.9376, 0.6302], ["C", "2i", 0.1069, 0.9036, 0.8916], ["C", "2i", 0.1227, 0.7727, 0.6261], ["C", "2i", 0.1629, 0.2016, 0.8389], ["C", "2i", 0.1734, 0.2656, 0.3695], ["C", "2i", 0.2122, 0.098, 0.3692], ["C", "2i", 0.2777, 0.8576, 0.9007], ["C", "2i", 0.3338, 0.1549, 0.8474], ["C", "2i", 0.3869, 0.0203, 0.3738], ["C", "2i", 0.3926, 0.9852, 0.8786], ["C", "2i", 0.3907, 0.4875, 0.1911], ["C", "2i", 0.4476, 0.416, 0.8479], ["H", "2i", 0.0179, 0.5404, 0.624], ["H", "2i", 0.0857, 0.8928, 0.1438], ["H", "2i", 0.1023, 0.8684, 0.368], ["H", "2i", 0.1181, 0.3343, 0.8141], ["H", "2i", 0.192, 1.0175, 0.6305], ["H", "2i", 0.2514, 0.7236, 0.6217], ["H", "2i", 0.3208, 0.7245, 0.9241], ["H", "2i", 0.508, 0.808, 0.3852], ["H", "2i", 0.527, 0.9535, 0.8844], ["O", "2i", 0.39, 0.8572, 0.3773], ["O", "2i", 0.4596, 0.2746, 0.8179], ["O", "2i", 0.4868, 0.9047, 0.6251], ["I", "2i", 0.3587, 0.4413, 0.3665], ["Br", "2i", 0.0487, 0.2702, 0.083], ["Cl", "2i", 0.2868, 0.3611, 0.5821], ["F", "2i", 0.2562, 0.5805, 0.1419], ["F", "2i", 0.3148, 0.5246, 0.8068], ["F", "2i", 0.4022, 0.3394, 0.1699], ["F", "2i", 0.4295, 0.379, 0.9539]], "relaxed_in": "r²SCAN+rVV10", "starting_structure": "a measured one from the Crystallography Open Database"}, "values": {"mean_charges_e": {"C": 0.32, "H": 0.15, "O": -1.21, "I": 0.82, "Br": -0.07, "Cl": -0.65, "F": -0.67}, "charges_of_unlike_sites_e": {"C1": 0.01, "C2": 0.03, "C3": -0.01, "C4": 0.0, "C5": -0.1, "C6": -0.01, "C7": 0.02, "C8": -0.29, "C9": 0.01, "C10": 0.04, "C11": 0.39, "C12": 1.69, "C13": 0.02, "C14": 1.15, "C15": 1.87, "H1": 0.1, "H2": 0.08, "H3": 0.1, "H4": 0.1, "H5": 0.11, "H6": 0.1, "H7": 0.09, "H8": 0.62, "H9": 0.09}, "mean_basin_volumes_Å3": {"C": 9.6, "H": 6.0, "O": 16.0, "I": 30.7, "Br": 37.1, "Cl": 32.6, "F": 14.8}}, "ground_state": {"method": "r²SCAN+rVV10", "program": "our DFT code", "energy_above_hull_meV_per_atom": 309, "magnetic_order": "none"}, "notes_on_the_results": {"notes": ["The basins leave out 3% of the cell, where the density is under 0.001 electrons per bohr³."]}, "run_times": {"this_property": ["Our DFT code, r²SCAN+rVV10 single point with Bader charges (68 atoms, 60 k-points): 75 s on 16 vCPUs (Intel Xeon)."]}}